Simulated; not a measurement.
{"formula": "V6Si5", "space_group": "Ibam", "property": "magnetocrystalline anisotropy and orbital moments", "method": {"name": "r²SCAN with spin–orbit coupling, in the projected form, by second variation, summed by tetrahedra, without the spins' canting", "program": "dft", "known_error": "On 20 ferromagnetic metals in our tests, given their measured structures and orders, it had the measured easy direction for 16 and the anisotropy constant within a factor of two for 10, but another order can reverse its sign. r²SCAN has no unique form for spins that can tilt. On 60 random magnets with small cells, in the DFT code but with smearing, older PAW data and coarser k-meshes, the spin–orbit part in its multicollinear form, which we trust less, differed from the projected form's by a median of 21%, and had the other sign for 6."}, "notes": ["The anisotropy is for 0 K, and includes the dipolar energy. We haven't tested the orbital moments against measurements.", "An element's sites are numbered as they come in the structure.", "The remaining notes are on the crystal's structure and ground state.", "r²SCAN can give a metal moments that are too large, or that the real one lacks, and can choose the wrong order."], "structure": {"cell": {"a": 7.461, "b": 15.864, "c": 4.806}, "sites": [["V", "8g", 0, 0.3107, 0.25], ["V", "8j", 0.1161, 0.1429, 0], ["V", "8j", 0.2466, 0.4349, 0], ["Si", "4a", 0, 0, 0.25], ["Si", "8j", 0.0898, 0.5635, 0], ["Si", "8j", 0.2013, 0.7862, 0]], "relaxed_in": "r²SCAN", "starting_structure": "a measured one from the Crystallography Open Database"}, "values": {"anisotropy_constant_MJ_per_m3": 0.057, "anisotropy_energy_meV_per_magnetic_atom": 0.025, "easy_axis": "a", "hard_axis": "c", "direction_is_clear_of_the_k_point_error": true, "spin_magnetisation_T": 0.11, "orbital_moments_μB": {"spins along a": {"V2": -0.009, "V3": -0.005}, "spins along b": {"V2": -0.013, "V3": -0.002}}}, "ground_state": {"method": "r²SCAN", "program": "dft", "energy_above_hull_meV_per_atom": 6, "magnetic_order": "ferrimagnetic"}, "notes_on_the_results": {"notes": ["Spin–orbit coupling is added to the collinear state by second variation. In r²SCAN the spin moments within atomic spheres are V2 0.92, V3 −0.26 μB.", "The easiest direction is a. Spins along b cost 0.0251 meV per magnetic atom more, and along c, the hardest, 0.0646. The barrier between the first two is K = 0.057 MJ/m³, to within about 0.005 from the k-points and how they are summed.", "In meV per magnetic atom, the energy along b less that along a is made of +0.0201 from spin–orbit coupling in second variation with smearing, +0.0035 from removing the smearing and +0.0015 from the dipolar fields between the atoms (without a sample's shape). Half the change in each element's spin–orbit energy is V +0.0188, Si +0.0011. That splits what two elements cause together equally between them, and would add up to the first part if second order were exact.", "Orbital moments are means over a site's atoms, projected on orthogonalised (Löwdin) atomic orbitals, in second variation, and positive where parallel to the atom's spin.", "The anisotropy field 2|K|/M would be 1.31 T and the hardness 2.45, but no field, magnetic hardness or energy product is given as a value where μ₀M is under 0.2 T.", "The dipolar part is summed over the spin density of the run without spin–orbit coupling. It leaves out each atom's field on itself, taking an atom to be all the points that lie nearest to it. With touching spheres as the atoms, it would be +0.0014 meV per magnetic atom, in place of +0.0015.", "In its projected form, r²SCAN sees the spin density only along the direction that is being tested, so a tilt of the spins away from that direction has no exchange field. Symmetry lets the spins cant when they lie along some of these directions. The projected form leaves out the energy of that canting, which can exceed the whole anisotropy, and reverse its sign.", "The finest k-mesh has 1,080 points. The directions' energies are summed on it by tetrahedra, which have no smearing but converge more slowly with the k-mesh. The density, the spin and orbital moments and the elements' shares have a Gaussian smearing of 0.1 eV. The PAW data and the cutoff, of 429 eV, are the defaults of the DFT code."]}, "run_times": {"this_property": ["r²SCAN single point (22 atoms, 135 k-points, spin-polarised): 33 s on 8 vCPUs (Intel Xeon).", "NumPy and SciPy, dipolar sum over the spin density: 12 s on 8 vCPUs (Intel Xeon).", "r²SCAN single point with force-theorem magnetic anisotropy, continued from the converged state (22 atoms, 135 k-points, 1,080-point k-mesh for the non-self-consistent bands, spin-polarised): 5.8 min on 8 vCPUs (Intel Xeon).", "Together these used 52 vCPU-minutes."]}}